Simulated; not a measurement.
{"formula": "Tl2SrPu3O12", "space_group": "P-1", "property": "Bader charges", "method": {"name": "r²SCAN+U (U = 1 eV on Pu), with Bader's analysis of the density", "program": "our DFT code", "known_error": "In our tests on over 100 crystals, our DFT code's and VASP's mean charges of an element differed by 0.01 e in the median, and by about 0.3 e at most, in perchlorates, where our DFT code's match a calculation with all the electrons."}, "notes": ["Sites are numbered by element in the order of the structure's list, and are given only where an element's atoms differ by 0.05 e or more.", "A Bader charge is not an oxidation state: in a salt it's usually smaller, and in an alloy it also counts how the atoms share the space.", "Our own script averages the atoms' charges, and gives any maximum of the density on a bond between two like atoms of a non-metal or metalloid to those atoms.", "The values leave out spin–orbit coupling.", "The remaining notes are on the crystal's structure and ground state.", "With spin–orbit coupling a gap in r²SCAN+U is usually too narrow, so it needn't be nearer the real one than the gap without.", "r²SCAN+U can choose the wrong magnetic order, or give one to a crystal that really has none.", "With a U, an order of the f orbitals can distort a crystal far more than it really does."], "caution": "The crystal's structure or ground state is in some doubt; see the notes after the results.", "values": {"mean_charges_e": {"Tl": 0.86, "Sr": 1.69, "Pu": 2.76, "O": -0.97}, "charges_of_unlike_sites_e": {"Pu1": 2.73, "Pu2": 2.78, "Pu3": 2.78, "O1": -1.08, "O2": -0.87, "O3": -0.89, "O4": -1.06, "O5": -1.06, "O6": -0.89}, "mean_basin_volumes_Å3": {"Tl": 30.6, "Sr": 16.9, "Pu": 13.5, "O": 15.3}}, "structure": {"cell": {"a": 7.076, "b": 7.082, "c": 7.244, "alpha": 68.2, "beta": 68.08, "gamma": 69.31}, "sites": [["Tl", "2i", 0.4022, 0.4064, 0.3693], ["Sr", "1a", 0, 0, 0], ["Pu", "1b", 0, 0, 0.5], ["Pu", "1c", 0, 0.5, 0], ["Pu", "1d", 0.5, 0, 0], ["O", "2i", 0.107, 0.7394, 0.747], ["O", "2i", 0.1303, 0.146, 0.5487], ["O", "2i", 0.1385, 0.5555, 0.1353], ["O", "2i", 0.2575, 0.2667, 0.8971], ["O", "2i", 0.2676, 0.8916, 0.2391], ["O", "2i", 0.45, 0.871, 0.8525]], "relaxed_in": "r²SCAN+U (U = 1 eV on Pu)", "starting_structure": "a calculated one from the Alexandria database"}, "ground_state": {"method": "r²SCAN+U", "program": "our DFT code", "energy_above_hull_meV_per_atom": 171, "magnetic_order": "ferrimagnetic", "kind_of_order_is_decided_in_this_method": false}, "notes_on_the_results": {"notes": ["The remaining notes are on the crystal's structure and ground state.", "The crystal's relaxation began in space group R-3m with 18 atoms in the primitive cell, and didn't keep that symmetry.", "The ground state's moments on plutonium are the spins alone, without the orbital moments that spin–orbit coupling brings. The real moments on plutonium, and their order, may be quite different, or they may vanish.", "The magnetic order is undecided, since the lowest states are too close to rank with confidence."]}, "run_times": {"this_property": ["Our DFT code, r²SCAN+U single point with Bader charges (18 atoms, 144 k-points, spin-polarised): 96 s on 16 vCPUs (Intel Xeon)."]}}